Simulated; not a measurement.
{"formula": "AgAl2O2(AsO4)", "space_group": "C2/c", "property": "refractive index and optical absorption", "method": {"name": "r²SCAN by independent particles, moved to HSE06's gap, without excitons, local fields, phonons or spin–orbit coupling", "program": "dft", "known_error": "In our tests on 54 crystals with direct gaps over 1.2 eV, it missed the refractive index measured below the gap by 3% on average, while Abbe numbers were about a quarter too high, and absorption near the edge was often only half the measured."}, "notes": ["The onsets share the error of HSE06's gap. In our tests on 80 compounds of Cu or Ag, HSE06 missed the measured gap by 0.35 eV on average, and was usually too narrow.", "The remaining notes are on the crystal's structure and ground state.", "r²SCAN puts Cu's and Ag's filled d levels too high, so such a compound's gap is typically 0.8 to 1.5 eV too narrow, and can close."], "structure": {"cell": {"a": 8.638, "b": 11.005, "c": 5.808, "beta": 114.14}, "sites": [["Ag", "4e", 0, 0.1026, 0.25], ["Al", "8f", 0.1266, 0.426, 0.1594], ["As", "4e", 0, 0.8036, 0.25], ["O", "8f", 0.0926, 0.2744, 0.0193], ["O", "8f", 0.1196, 0.4504, 0.4594], ["O", "8f", 0.1376, 0.1006, 0.7024]], "relaxed_in": "r²SCAN", "starting_structure": "a calculated one from the Alexandria database"}, "values": {"refractive_index_at_long_wavelengths": 1.71, "electronic_permittivity": 2.93, "refractive_index_at_589_nm": 1.73, "refractive_index_at_589_nm_by_polarisation": {"along a": 1.71, "along b": 1.73, "perpendicular to the ab plane": 1.76}, "birefringence_at_long_wavelengths": 0.042, "birefringence_at_589_nm": 0.043, "abbe_number": 50, "onset_of_direct_absorption_at_1_per_μm_eV": 4.65, "onset_above_band_gap_eV": 0.67, "onset_of_direct_absorption_at_10_per_μm_eV": 6.33, "direct_absorption_at_589_nm_per_μm": 0, "efficiency_of_an_ideal_solar_cell_0.5_μm_thick_by_direct_absorption_percent": 0.0}, "ground_state": {"method": "r²SCAN", "program": "dft", "energy_above_hull_meV_per_atom": 70, "magnetic_order": "none"}, "notes_on_the_results": {"notes": ["Every transition is moved up by 1.38 eV, which makes the least direct gap 4.04 eV, as in HSE06. The band gap in HSE06 is 3.98 eV, and without phonons nothing is absorbed between the two.", "The transition across r²SCAN's least direct gap, at Γ, is forbidden or nearly so: its Kane energy 2|p|²/m is under 0.01 eV. The first transition at that point whose mean Kane energy is 1 eV or more lies 2.21 eV higher.", "Direct absorption that is under 1 per μm, but can still matter in a thick piece, begins at the least direct gap of 4.04 eV.", "Some polarisation reaches 1 per μm at 4.62 eV, and at 5.14 eV all of them do, a spread of 0.52 eV. The first polarisation lies nearly perpendicular to the bc plane and the last at 8° from c, 89° apart.", "Up to 11 eV, the mean ε₂, smoothed by 0.1 eV, has a peak of 2.7 at 9.2 eV."]}, "run_times": {"this_property": ["HSE06 single point with band energies (20 atoms, 36 k-points, bands at 5 k-points): 19 s on 16 vCPUs (AMD EPYC).", "r²SCAN single point with independent-particle optics (20 atoms, 60 k-points, 30-point k-mesh for the optics, 133 bands, k·p interpolation between the k-points): 74 s on 4 vCPUs (AMD EPYC).", "r²SCAN single point with independent-particle optics (20 atoms, 60 k-points, 1 k-point for the optics, 31 empty bands): 19 s on 4 vCPUs (AMD EPYC).", "Together these used 11 vCPU-minutes."]}}